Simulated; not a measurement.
{"formula": "LaAl", "space_group": "Cmcm", "property": "orbital make-up of the electronic states", "method": {"name": "r²SCAN, with Löwdin's projections of the states", "program": "our DFT code", "known_error": "In our tests on 61 crystals, our DFT code and VASP agreed within 0.05 eV on a centre and 1 point on a share nine times in ten, but another choice of orbitals often changes a share by 10 to 60% of itself, and typically moves a centre by 0.1 eV, or by 0.3 for an early metal's d and 0.7 for a metal's p."}, "notes": ["Our DFT code projects the states on free atoms' orbitals, made orthogonal by Löwdin's method, and our own script averages over energy, so counts and shares are approximate.", "A shell's centre is the mean energy of the middle 80% of its filled states, over all its element's atoms, and its marks are the means around their 10% and 90% points. Its count includes its share of the bonds, so a formally empty shell has one too.", "Energies are from the Fermi level, and states are counted down to −12 eV, or −17 for La 5d and Al 3p. A shell may have gaps between its marks, so its centre is a mean and needn't be a level. Weight in a distant band can pull a mark far out, and the centre too.", "Densities of states are of both spins, and are converged to about 5%, except beside narrow peaks and in dips. Those at the Fermi level are averaged over about 0.1 eV, so beside a steep edge they take in its tail.", "The rest of the states lies in shells that aren't named, such as most elements' outer s, or in no orbital, as between the atoms. Most metals' empty p shells aren't projected on, so their neighbours' counts and shares take in part of that weight.", "The d shell of La is wide enough to take in part of the neighbours' states, so its weight in the filled states and at the Fermi level can be too high.", "The f shell of La is empty in the free atom, so its count is mixed in from other states, and its weight in the filled states and at the Fermi level depends much on the projection."], "structure": {"cell": {"a": 9.473, "b": 7.794, "c": 5.757}, "sites": [["La", "8g", 0.1768, 0.3374, 0.25], ["Al", "4a", 0, 0, 0], ["Al", "4c", 0, 0.6991, 0.25]], "relaxed_in": "r²SCAN", "starting_structure": "a calculated one from the Materials Project"}, "values": {"filled_shells": {"La 5d": {"electrons_per_atom": 2.3, "centre_eV": -1.65, "lower_mark_eV": -4.7, "upper_mark_eV": -0.4}, "La 4f": {"electrons_per_atom": 0.1, "centre_eV": -1.12, "lower_mark_eV": -3.3, "upper_mark_eV": -0.2}, "Al 3p": {"electrons_per_atom": 2.1, "centre_eV": -2.07, "lower_mark_eV": -5.4, "upper_mark_eV": -0.6}}, "states_at_the_fermi_level_per_eV_per_atom": 0.35, "mean_states_per_eV_per_atom_in_ranges_from_the_fermi_level": {"−1.5 to 0 eV": 0.72, "−0.3 to 0 eV": 0.44, "0 to 0.3 eV": 0.59, "0 to 1.5 eV": 1.06}, "shares_at_the_fermi_level_percent": {"La 5d": 58, "Al 3p": 23, "La 4f": 7, "the rest": 11}, "states_at_the_fermi_level_per_eV_per_atom_of_its_element": {"La 5d": 0.41, "La 4f": 0.05, "Al 3p": 0.16}}, "ground_state": {"method": "r²SCAN", "program": "our DFT code", "energy_above_hull_meV_per_atom": 0, "magnetic_order": "none"}, "notes_on_the_results": {"notes": ["Within 1.5 eV of the Fermi level the density of states, per eV and atom and averaged over about 0.1 eV, is highest (1.60) at the upper end of that range. Within 1.5 eV of the Fermi level it is lowest (0.35) at the Fermi level."]}, "run_times": {"this_property": ["Our DFT code, r²SCAN single point with density of states (8 atoms, 6×6×6 k-mesh, 1,452-point k-mesh for the density of states): 25 s on 16 vCPUs (Intel Xeon)."]}}